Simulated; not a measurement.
{"formula": "AuGa4S7", "space_group": "Pmn2_1", "property": "orbital make-up of the electronic states", "method": {"name": "r²SCAN+rVV10, with Löwdin's projections of the states", "program": "our DFT code", "known_error": "In our tests on 61 crystals, our DFT code and VASP agreed within 0.05 eV on a centre and 1 point on a share nine times in ten, but another choice of orbitals often changes a share by 10 to 60% of itself, and typically moves a centre by 0.1 eV, or by 0.3 for an early metal's d and 0.7 for a metal's p."}, "notes": ["Our DFT code projects the states on free atoms' orbitals, made orthogonal by Löwdin's method, and our own script averages over energy, so counts and shares are approximate.", "A shell's centre is the mean energy of the middle 80% of its filled states, over all its element's atoms, and its marks are the means around their 10% and 90% points. Its count includes its share of the bonds, so a formally empty shell has one too.", "Energies are from the valence-band top, and states are counted down to −12 eV, or −17 for Ga 4s, Ga 4p and S 3p. A shell may have gaps between its marks, so its centre is a mean and needn't be a level. Weight in a distant band can pull a mark far out, and the centre too.", "The shares of the highest filled and the lowest empty state are means over any states that are degenerate with them. Those within 0.3 eV can differ, since a flatter band nearby can outweigh that state.", "The rest of the states lies in shells that aren't named, such as most elements' outer s, or in no orbital, as between the atoms. Most metals' empty p shells aren't projected on, so their neighbours' counts and shares take in part of that weight.", "These states are calculated without spin–orbit coupling, which would split Au 5d.", "The remaining notes are on the crystal's structure and ground state.", "r²SCAN+rVV10 can choose the wrong magnetic order, or give one to a crystal that really has none."], "caution": "The crystal's structure or ground state is in some doubt; see the notes after the results.", "values": {"filled_shells": {"Au 5d": {"electrons_per_atom": 9.5, "centre_eV": -3.17, "lower_mark_eV": -5.1, "upper_mark_eV": -1.0}, "Ga 4s": {"electrons_per_atom": 1.0, "centre_eV": -7.59, "lower_mark_eV": -13.6, "upper_mark_eV": -3.8}, "Ga 4p": {"electrons_per_atom": 1.7, "centre_eV": null, "lower_mark_eV": null, "upper_mark_eV": -1.6}, "S 3p": {"electrons_per_atom": 4.5, "centre_eV": -2.58, "lower_mark_eV": -5.8, "upper_mark_eV": -0.5}}, "shares_within_0.3_eV_of_the_valence_band_top_percent": {"S 3p": 84, "Au 5d": 10, "Ga 4p": 2, "Ga 4s": 1, "the rest": 4}, "shares_within_0.3_eV_of_the_conduction_band_bottom_percent": {"S 3p": 74, "Au 5d": 19, "Ga 4p": 2, "Ga 4s": 1, "the rest": 4}, "shares_of_the_highest_filled_state_percent": {"S 3p": 81, "Au 5d": 12, "Ga 4p": 2, "Ga 4s": 1, "the rest": 4}, "shares_of_the_lowest_empty_state_percent": {"S 3p": 73, "Au 5d": 19, "Ga 4p": 3, "Ga 4s": 1, "the rest": 4}}, "structure": {"cell": {"a": 14.37, "b": 6.581, "c": 6.122}, "sites": [["Au", "2a", 0, 0.1443, 0], ["Ga", "4b", 0.1284, 0.6692, 0.1243], ["Ga", "4b", 0.2453, 0.8288, 0.6], ["S", "2a", 0, 0.7921, 0.9485], ["S", "4b", 0.119, 0.6658, 0.4853], ["S", "4b", 0.1334, 0.3538, 0.9606], ["S", "4b", 0.244, 0.1607, 0.4784]], "relaxed_in": "r²SCAN+rVV10", "starting_structure": "a calculated one from the Alexandria database"}, "ground_state": {"method": "r²SCAN+rVV10", "program": "our DFT code", "energy_above_hull_meV_per_atom": 133, "magnetic_order": "antiferromagnetic"}, "notes_on_the_results": {"notes": ["Part of Ga 4p lies far down, among the s bands, which pull its lower mark down to −13.1 eV, and can pull its centre too, which comes out at −6.07 eV, so neither is given as a value.", "The remaining notes are on the crystal's structure and ground state.", "The ground state's band edges weren't searched for again with spin–orbit coupling, so its gap with that may be too wide.", "In r²SCAN+rVV10, a gap as narrow as this crystal's is often half the real one, or less."]}, "run_times": {"this_property": ["Our DFT code, r²SCAN+rVV10 single point with density of states (48 atoms, 45 k-points, 225-point k-mesh for the density of states, spin-polarised): 12 min on 16 vCPUs (AMD EPYC)."]}}